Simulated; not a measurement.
{"material": "amorphous Ta₀.₇Lu₀.₃O₂.₂ on 4H-SiC", "family": "amorphous insulators on GaN and silicon carbide", "design": {"channel": "4H-SiC", "host": "Ta", "guest": "Lu", "share": 0.3, "nitrogen": 0}, "what": "one periodic stack of amorphous Ta₀.₇Lu₀.₃O₂.₂ and 4H-SiC(0001), with two interfaces", "formula": "Lu9Ta21C120H24O78Si120", "method": "Quenched from the melt with the learned potential PET-MAD, and partly relaxed in r²SCAN with the channel's inner planes held. The barriers use this stack's line-up, HSE06 edges for the channel, and dielectric-dependent PBE0 edges for the vibrating glass. The channel is two mirrored halves, whose backs are capped with hydrogen and face each other across a gap.", "check_against_measurements": {"summary": "Barriers for holes were compared with 18 photoemission values from three groups, mostly of simple oxides on GaN. A change of insulator within one group's values was 0.63 eV off, against 1.03 eV for predicting no change, but among the metal oxides alone it was hardly better than predicting no change. Barriers for electrons failed the same check (1.6 eV off, no better than no change), and oxynitrides, the interface's own dipole and the other properties are unchecked.", "properties": {"barrier for holes": {"bar": "missed, with an error in a change of 0.63 eV, where 0.5 was allowed and predicting no change gives 1.03", "least_change_taken_as_resolved": "0.65 eV"}}, "failed": {"barrier for electrons": "an error in a change of 1.63 eV, against a bar of 0.50 and 1.60 for predicting no change"}}, "known_limit": "Against 12 measured cases on GaN and SiC, ten of this method's conduction edges were within about 0.8 eV, as often high as low. MgO's was about 3 eV too low, and that of an oxide of Al and Ti 1.5 eV too high. So a change in the barrier for electrons between insulators was no better than predicting none.", "caveats": ["By our own rule, a cell is partly crystallised if its cations' strongest Bragg peak is over half a perfect crystal's. Glassy ones have 0.15 to 0.4 of it, and some lie between.", "The hybrid's gaps of these glasses can miss those of real films by about 2 eV either way. Silica's is 9.9 eV against a measured 8.9 (Afanas'ev and Stesmans, 2000), and MgO's barriers on GaN are 2.3 eV for holes and 0.1 for electrons, against a measured 1.2 and 2.8 (Supardan and colleagues, 2019)."], "quench_ps": 13.8, "partly_crystallised": false, "strongest_bragg_peak_of_the_cations": 0.263, "barriers_ev": {"electrons": -0.148, "holes": 2.669}, "r2scan_gap_at_one_k_point_ev": 1.896, "largest_force_left_ev_angstrom": 0.045, "structure_from_learned_potential": {"lattice_angstrom": [[9.228, 5.328, 0.0], [-9.228, 5.328, 0.0], [0.0, 0.0, 45.87]], "sites_fractional": [["Si", 0.9991, 0.5068, 0.5971], ["Si", 0.1642, 0.8372, 0.5979], ["Si", 0.0012, 0.0013, 0.5977], ["Si", 0.1613, 0.3344, 0.5979], ["Si", 0.3327, 0.6708, 0.5967], ["Si", 0.3304, 0.1708, 0.5982], ["Si", 0.4988, 0.5001, 0.5966], ["Si", 0.6627, 0.8348, 0.5976], ["Si", 0.4981, 1.0, 0.5969], ["Si", 0.6612, 0.3304, 0.5973], ["Si", 0.8331, 0.6694, 0.5973], ["Si", 0.829, 0.1707, 0.5988], ["C", 0.1669, 0.6715, 0.5836], ["C", 0.3324, 0.0031, 0.5846], ["C", 0.164, 0.1695, 0.5836], ["C", 0.3309, 0.5007, 0.5846], ["C", 0.4987, 0.8353, 0.5828], ["C", 0.4983, 0.3346, 0.5835], ["C", 0.6653, 0.6686, 0.5843], ["C", 0.8324, 0.003, 0.5855], ["C", 0.6639, 0.1663, 0.5834], ["C", 0.8285, 0.5002, 0.5842], ["C", 0.998, 0.8347, 0.5831], ["C", 0.9964, 0.3358, 0.5841], ["Si", 0.1668, 0.6678, 0.5426], ["Si", 0.333, 0.0005, 0.543], ["Si", 0.166, 0.1671, 0.5428], ["Si", 0.3326, 0.4997, 0.5428], ["Si", 0.4998, 0.8339, 0.5422], ["Si", 0.4997, 0.3333, 0.5425], ["Si", 0.6666, 0.6671, 0.5427], ["Si", 0.8333, 0.0009, 0.5433], ["Si", 0.6664, 0.1665, 0.5425], ["Si", 0.8323, 0.4999, 0.5428], ["Si", 0.9997, 0.8336, 0.5425], ["Si", 0.9991, 0.3333, 0.5429], ["C", 0.1667, 0.5, 0.5289], ["C", 0.3333, 0.8333, 0.5289], ["C", 0.1667, 1.0, 0.5289], ["C", 0.3333, 0.3333, 0.5289], ["C", 0.5, 0.6667, 0.5289], ["C", 0.5, 0.1667, 0.5289], ["C", 0.6667, 0.5, 0.5289], ["C", 0.8333, 0.8333, 0.5289], ["C", 0.6667, 1.0, 0.5289], ["C", 0.8333, 0.3333, 0.5289], ["C", 0.0, 0.6667, 0.5289], ["C", 0.0, 0.1667, 0.5289], ["Si", 0.1667, 0.5, 0.4877], ["Si", 0.3333, 0.8333, 0.4877], ["Si", 0.1667, 1.0, 0.4877], ["Si", 0.3333, 0.3333, 0.4877], ["Si", 0.5, 0.6667, 0.4877], ["Si", 0.5, 0.1667, 0.4877], ["Si", 0.6667, 0.5, 0.4877], ["Si", 0.8333, 0.8333, 0.4877], ["Si", 0.6667, 1.0, 0.4877], ["Si", 0.8333, 0.3333, 0.4877], ["Si", 0.0, 0.6667, 0.4877], ["Si", 0.0, 0.1667, 0.4877], ["C", 0.1667, 0.6667, 0.4739], ["C", 0.3333, 0.0, 0.4739], ["C", 0.1667, 0.1667, 0.4739], ["C", 0.3333, 0.5, 0.4739], ["C", 0.5, 0.8333, 0.4739], ["C", 0.5, 0.3333, 0.4739], ["C", 0.6667, 0.6667, 0.4739], ["C", 0.8333, 0.0, 0.4739], ["C", 0.6667, 0.1667, 0.4739], ["C", 0.8333, 0.5, 0.4739], ["C", 0.0, 0.8333, 0.4739], ["C", 0.0, 0.3333, 0.4739], ["Si", 0.1667, 0.6667, 0.4328], ["Si", 0.3333, 0.0, 0.4328], ["Si", 0.1667, 0.1667, 0.4328], ["Si", 0.3333, 0.5, 0.4328], ["Si", 0.5, 0.8333, 0.4328], ["Si", 0.5, 0.3333, 0.4328], ["Si", 0.6667, 0.6667, 0.4328], ["Si", 0.8333, 0.0, 0.4328], ["Si", 0.6667, 0.1667, 0.4328], ["Si", 0.8333, 0.5, 0.4328], ["Si", 0.0, 0.8333, 0.4328], ["Si", 0.0, 0.3333, 0.4328], ["C", 1.0, 0.5, 0.4192], ["C", 0.1667, 0.8333, 0.4192], ["C", 0.0, 0.0, 0.4192], ["C", 0.1667, 0.3333, 0.4192], ["C", 0.3333, 0.6667, 0.4192], ["C", 0.3333, 0.1667, 0.4192], ["C", 0.5, 0.5, 0.4192], ["C", 0.6667, 0.8333, 0.4192], ["C", 0.5, 1.0, 0.4192], ["C", 0.6667, 0.3333, 0.4192], ["C", 0.8333, 0.6667, 0.4192], ["C", 0.8333, 0.1667, 0.4192], ["Si", 1.0, 0.5, 0.3779], ["Si", 0.1667, 0.8333, 0.3779], ["Si", 0.0, 0.0, 0.3779], ["Si", 0.1667, 0.3333, 0.3779], ["Si", 0.3333, 0.6667, 0.3779], ["Si", 0.3333, 0.1667, 0.3779], ["Si", 0.5, 0.5, 0.3779], ["Si", 0.6667, 0.8333, 0.3779], ["Si", 0.5, 1.0, 0.3779], ["Si", 0.6667, 0.3333, 0.3779], ["Si", 0.8333, 0.6667, 0.3779], ["Si", 0.8333, 0.1667, 0.3779], ["C", 0.1667, 0.6667, 0.3641], ["C", 0.3333, 0.0, 0.3641], ["C", 0.1667, 0.1667, 0.3641], ["C", 0.3333, 0.5, 0.3641], ["C", 0.5, 0.8333, 0.3641], ["C", 0.5, 0.3333, 0.3641], ["C", 0.6667, 0.6667, 0.3641], ["C", 0.8333, 0.0, 0.3641], ["C", 0.6667, 0.1667, 0.3641], ["C", 0.8333, 0.5, 0.3641], ["C", 0.0, 0.8333, 0.3641], ["C", 0.0, 0.3333, 0.3641], ["H", 0.1667, 0.6667, 0.3408], ["H", 0.3333, 0.0, 0.3408], ["H", 0.1667, 0.1667, 0.3408], ["H", 0.3333, 0.5, 0.3408], ["H", 0.5, 0.8333, 0.3408], ["H", 0.5, 0.3333, 0.3408], ["H", 0.6667, 0.6667, 0.3408], ["H", 0.8333, 0.0, 0.3408], ["H", 0.6667, 0.1667, 0.3408], ["H", 0.8333, 0.5, 0.3408], ["H", 0.0, 0.8333, 0.3408], ["H", 0.0, 0.3333, 0.3408], ["Si", 0.0029, 0.4983, 0.0009], ["Si", 0.1624, 0.8242, 0.9982], ["Si", 0.0041, 0.9969, 0.9983], ["Si", 0.1673, 0.3355, 0.9998], ["Si", 0.3348, 0.6665, 0.0007], ["Si", 0.337, 0.1694, 0.9988], ["Si", 0.5029, 0.5007, 0.9992], ["Si", 0.669, 0.8372, 0.001], ["Si", 0.5032, 0.9999, 0.9992], ["Si", 0.6707, 0.3298, 0.9999], ["Si", 0.8291, 0.6654, 0.9992], ["Si", 0.8358, 0.1663, 0.0], ["C", 0.1682, 0.6655, 0.0143], ["C", 0.3318, 0.9971, 0.0111], ["C", 0.1686, 0.1666, 0.0128], ["C", 0.3361, 0.5004, 0.0134], ["C", 0.4996, 0.8337, 0.014], ["C", 0.5035, 0.3336, 0.0132], ["C", 0.6662, 0.667, 0.014], ["C", 0.8397, 0.0015, 0.0134], ["C", 0.6681, 0.1641, 0.0143], ["C", 0.835, 0.5003, 0.0128], ["C", 0.9998, 0.8299, 0.0128], ["C", 0.0004, 0.3324, 0.0142], ["Si", 0.1669, 0.6669, 0.0551], ["Si", 0.3327, 0.9993, 0.0538], ["Si", 0.1668, 0.1664, 0.0542], ["Si", 0.334, 0.5001, 0.0547], ["Si", 0.4997, 0.8335, 0.0549], ["Si", 0.5005, 0.3334, 0.0545], ["Si", 0.6665, 0.6665, 0.0548], ["Si", 0.8351, 0.0006, 0.0546], ["Si", 0.6668, 0.1661, 0.0549], ["Si", 0.8335, 0.5002, 0.0545], ["Si", 1.0, 0.8328, 0.0543], ["Si", 0.9999, 0.3329, 0.055], ["C", 0.1667, 0.5, 0.0685], ["C", 0.3333, 0.8333, 0.0685], ["C", 0.1667, 1.0, 0.0685], ["C", 0.3333, 0.3333, 0.0685], ["C", 0.5, 0.6667, 0.0685], ["C", 0.5, 0.1667, 0.0685], ["C", 0.6667, 0.5, 0.0685], ["C", 0.8333, 0.8333, 0.0685], ["C", 0.6667, 1.0, 0.0685], ["C", 0.8333, 0.3333, 0.0685], ["C", 0.0, 0.6667, 0.0685], ["C", 0.0, 0.1667, 0.0685], ["Si", 0.1667, 0.5, 0.1098], ["Si", 0.3333, 0.8333, 0.1098], ["Si", 0.1667, 1.0, 0.1098], ["Si", 0.3333, 0.3333, 0.1098], ["Si", 0.5, 0.6667, 0.1098], ["Si", 0.5, 0.1667, 0.1098], ["Si", 0.6667, 0.5, 0.1098], ["Si", 0.8333, 0.8333, 0.1098], ["Si", 0.6667, 1.0, 0.1098], ["Si", 0.8333, 0.3333, 0.1098], ["Si", 0.0, 0.6667, 0.1098], ["Si", 0.0, 0.1667, 0.1098], ["C", 0.1667, 0.6667, 0.1235], ["C", 0.3333, 0.0, 0.1235], ["C", 0.1667, 0.1667, 0.1235], ["C", 0.3333, 0.5, 0.1235], ["C", 0.5, 0.8333, 0.1235], ["C", 0.5, 0.3333, 0.1235], ["C", 0.6667, 0.6667, 0.1235], ["C", 0.8333, 0.0, 0.1235], ["C", 0.6667, 0.1667, 0.1235], ["C", 0.8333, 0.5, 0.1235], ["C", 0.0, 0.8333, 0.1235], ["C", 0.0, 0.3333, 0.1235], ["Si", 0.1667, 0.6667, 0.1647], ["Si", 0.3333, 0.0, 0.1647], ["Si", 0.1667, 0.1667, 0.1647], ["Si", 0.3333, 0.5, 0.1647], ["Si", 0.5, 0.8333, 0.1647], ["Si", 0.5, 0.3333, 0.1647], ["Si", 0.6667, 0.6667, 0.1647], ["Si", 0.8333, 0.0, 0.1647], ["Si", 0.6667, 0.1667, 0.1647], ["Si", 0.8333, 0.5, 0.1647], ["Si", 0.0, 0.8333, 0.1647], ["Si", 0.0, 0.3333, 0.1647], ["C", 1.0, 0.5, 0.1783], ["C", 0.1667, 0.8333, 0.1783], ["C", 0.0, 0.0, 0.1783], ["C", 0.1667, 0.3333, 0.1783], ["C", 0.3333, 0.6667, 0.1783], ["C", 0.3333, 0.1667, 0.1783], ["C", 0.5, 0.5, 0.1783], ["C", 0.6667, 0.8333, 0.1783], ["C", 0.5, 1.0, 0.1783], ["C", 0.6667, 0.3333, 0.1783], ["C", 0.8333, 0.6667, 0.1783], ["C", 0.8333, 0.1667, 0.1783], ["Si", 1.0, 0.5, 0.2196], ["Si", 0.1667, 0.8333, 0.2196], ["Si", 0.0, 0.0, 0.2196], ["Si", 0.1667, 0.3333, 0.2196], ["Si", 0.3333, 0.6667, 0.2196], ["Si", 0.3333, 0.1667, 0.2196], ["Si", 0.5, 0.5, 0.2196], ["Si", 0.6667, 0.8333, 0.2196], ["Si", 0.5, 1.0, 0.2196], ["Si", 0.6667, 0.3333, 0.2196], ["Si", 0.8333, 0.6667, 0.2196], ["Si", 0.8333, 0.1667, 0.2196], ["C", 0.1667, 0.6667, 0.2333], ["C", 0.3333, 0.0, 0.2333], ["C", 0.1667, 0.1667, 0.2333], ["C", 0.3333, 0.5, 0.2333], ["C", 0.5, 0.8333, 0.2333], ["C", 0.5, 0.3333, 0.2333], ["C", 0.6667, 0.6667, 0.2333], ["C", 0.8333, 0.0, 0.2333], ["C", 0.6667, 0.1667, 0.2333], ["C", 0.8333, 0.5, 0.2333], ["C", 0.0, 0.8333, 0.2333], ["C", 0.0, 0.3333, 0.2333], ["H", 0.1667, 0.6667, 0.2566], ["H", 0.3333, 0.0, 0.2566], ["H", 0.1667, 0.1667, 0.2566], ["H", 0.3333, 0.5, 0.2566], ["H", 0.5, 0.8333, 0.2566], ["H", 0.5, 0.3333, 0.2566], ["H", 0.6667, 0.6667, 0.2566], ["H", 0.8333, 0.0, 0.2566], ["H", 0.6667, 0.1667, 0.2566], ["H", 0.8333, 0.5, 0.2566], ["H", 0.0, 0.8333, 0.2566], ["H", 0.0, 0.3333, 0.2566], ["Ta", 0.0886, 0.3257, 0.8257], ["O", 0.0151, 0.9974, 0.6334], ["O", 0.0738, 0.1449, 0.8962], ["O", 0.3259, 0.1848, 0.6328], ["O", 0.769, 0.3981, 0.8724], ["Ta", 0.4932, 0.8189, 0.6597], ["O", 0.0357, 0.8196, 0.8831], ["O", 0.8146, 0.6687, 0.9634], ["O", 0.3438, 0.3614, 0.9057], ["Ta", 0.9896, 0.811, 0.6596], ["O", 0.6745, 0.3172, 0.9644], ["O", 0.3231, 0.7807, 0.7923], ["O", 0.6439, 0.9977, 0.6803], ["O", 0.8574, 0.9723, 0.8564], ["Ta", 0.5149, 0.4998, 0.6732], ["O", 0.7886, 0.6418, 0.8444], ["O", 0.9399, 0.9083, 0.739], ["O", 0.3267, 0.9868, 0.7423], ["O", 0.2103, 0.1677, 0.7416], ["O", 0.0534, 0.5762, 0.8568], ["O", 0.7804, 0.3184, 0.6864], ["O", 0.681, 0.51, 0.6882], ["O", 0.6422, 0.3024, 0.6329], ["Ta", 0.6313, 0.1681, 0.6625], ["O", 0.0803, 0.749, 0.8091], ["O", 0.1644, 0.3415, 0.9647], ["O", 0.4629, 0.6826, 0.911], ["O", 0.0027, 0.5211, 0.6318], ["Ta", 0.2864, 0.2131, 0.8723], ["Lu", 0.3493, 0.6068, 0.7712], ["Ta", 0.3387, 0.1302, 0.7173], ["Ta", 0.6737, 0.121, 0.9364], ["O", 0.5203, 0.0101, 0.9633], ["Ta", 0.9389, 0.4232, 0.8876], ["O", 0.0414, 0.175, 0.8003], ["Ta", 0.8661, 0.0325, 0.8938], ["O", 0.8754, 0.2399, 0.9063], ["O", 0.147, 0.3319, 0.634], ["Lu", 0.9729, 0.7785, 0.9323], ["O", 0.0236, 0.5024, 0.9653], ["Lu", 0.9892, 0.3677, 0.6595], ["O", 0.1489, 0.8417, 0.6332], ["Lu", 0.1697, 0.1746, 0.6613], ["O", 0.8436, 0.8669, 0.9133], ["O", 0.1033, 0.4998, 0.699], ["Lu", 0.1699, 0.1892, 0.9397], ["O", 0.1649, 0.5043, 0.8058], ["Lu", 0.6386, 0.7034, 0.9363], ["O", 0.5052, 0.4977, 0.633], ["Ta", 0.0413, 0.0547, 0.7656], ["Ta", 0.3593, 0.5426, 0.8856], ["O", 0.6657, 0.8212, 0.7367], ["O", 0.1789, 0.4139, 0.7506], ["O", 0.6754, 0.9832, 0.9106], ["O", 0.3079, 0.8736, 0.8498], ["Lu", 0.8184, 0.9823, 0.708], ["Ta", 0.7343, 0.7395, 0.7625], ["O", 0.555, 0.6283, 0.7798], ["Ta", 0.015, 0.3293, 0.7293], ["O", 0.5135, 0.5047, 0.9633], ["O", 0.6699, 0.5387, 0.9077], ["Lu", 0.5321, 0.3391, 0.936], ["Ta", 0.1675, 0.6219, 0.9382], ["O", 0.8793, 0.392, 0.7393], ["O", 0.481, 0.1468, 0.6853], ["O", 0.5898, 0.2003, 0.9137], ["O", 0.5136, 0.5566, 0.8629], ["O", 0.3457, 0.1879, 0.9629], ["O", 0.1639, 0.4973, 0.906], ["O", 0.3319, 0.8115, 0.6816], ["O", 0.0262, 0.7064, 0.6878], ["O", 0.3231, 0.6337, 0.8533], ["O", 0.8295, 0.169, 0.9644], ["O", 0.251, 0.7953, 0.9119], ["O", 0.3274, 0.7031, 0.7343], ["O", 0.0224, 0.9913, 0.9623], ["O", 0.0929, 0.7231, 0.7453], ["O", 0.5024, 0.6648, 0.6818], ["O", 0.5507, 0.2953, 0.7323], ["O", 0.1593, 0.9933, 0.7859], ["O", 0.235, 0.3416, 0.8505], ["Ta", 0.7331, 0.4284, 0.7218], ["O", 0.362, 0.3347, 0.6891], ["O", 0.8438, 0.6825, 0.6334], ["Ta", 0.1896, 0.6985, 0.7091], ["O", 0.1928, 0.0249, 0.6904], ["O", 0.0054, 0.2196, 0.6936], ["O", 0.2939, 0.0896, 0.9041], ["O", 0.8819, 0.874, 0.6803], ["Lu", 0.9542, 0.8556, 0.8358], ["Ta", 0.2036, 0.6856, 0.8319], ["O", 0.6407, 0.8293, 0.6329], ["O", 0.3504, 0.6886, 0.6321], ["O", 0.3205, 0.6644, 0.9644], ["Ta", 0.2326, 0.9103, 0.8838], ["O", 0.5082, 0.9951, 0.6335], ["O", 0.8669, 0.8702, 0.7917], ["O", 0.1869, 0.0429, 0.8505], ["O", 0.4779, 0.2988, 0.8595], ["O", 0.7654, 0.5902, 0.7445], ["O", 0.9722, 0.5719, 0.9156], ["Ta", 0.6552, 0.4969, 0.8678], ["O", 0.6671, 0.851, 0.9665], ["Ta", 0.2022, 0.8463, 0.7747], ["O", 0.8177, 0.1852, 0.6348], ["O", 0.9224, 0.1415, 0.747], ["O", 0.1419, 0.7897, 0.9621], ["O", 0.9477, 0.2984, 0.851]]}, "structure_after_r2scan": {"lattice_angstrom": [[9.228, 5.328, 0.0], [-9.228, 5.328, 0.0], [0.0, 0.0, 45.87]], "sites_fractional": [["Si", 0.0001, 0.5043, 0.5973], ["Si", 0.1653, 0.8349, 0.5976], ["Si", 0.002, 0.9987, 0.5976], ["Si", 0.1626, 0.332, 0.598], ["Si", 0.3338, 0.6688, 0.5969], ["Si", 0.3322, 0.1687, 0.5982], ["Si", 0.4999, 0.4979, 0.5965], ["Si", 0.6641, 0.8322, 0.5973], ["Si", 0.4991, 0.9973, 0.5969], ["Si", 0.6621, 0.328, 0.5973], ["Si", 0.8326, 0.6663, 0.5966], ["Si", 0.8305, 0.1686, 0.5985], ["C", 0.1678, 0.6693, 0.5838], ["C", 0.3335, 0.001, 0.5847], ["C", 0.165, 0.1672, 0.5838], ["C", 0.3319, 0.499, 0.5848], ["C", 0.4997, 0.8331, 0.5828], ["C", 0.4994, 0.3328, 0.5835], ["C", 0.6658, 0.6664, 0.584], ["C", 0.8334, 0.0009, 0.5856], ["C", 0.6647, 0.1642, 0.5835], ["C", 0.8295, 0.4979, 0.5843], ["C", 0.9985, 0.8323, 0.583], ["C", 0.9979, 0.3341, 0.5842], ["Si", 0.1671, 0.6674, 0.5427], ["Si", 0.3333, 0.0001, 0.543], ["Si", 0.1662, 0.1667, 0.5428], ["Si", 0.3327, 0.4994, 0.5429], ["Si", 0.4998, 0.8334, 0.5422], ["Si", 0.4999, 0.333, 0.5425], ["Si", 0.6666, 0.6666, 0.5425], ["Si", 0.8335, 0.0005, 0.5432], ["Si", 0.6664, 0.1661, 0.5425], ["Si", 0.8323, 0.4993, 0.5427], ["Si", 0.9998, 0.8332, 0.5423], ["Si", 0.9994, 0.333, 0.5429], ["C", 0.1667, 0.5, 0.5289], ["C", 0.3333, 0.8333, 0.5289], ["C", 0.1667, 1.0, 0.5289], ["C", 0.3333, 0.3333, 0.5289], ["C", 0.5, 0.6667, 0.5289], ["C", 0.5, 0.1667, 0.5289], ["C", 0.6667, 0.5, 0.5289], ["C", 0.8333, 0.8333, 0.5289], ["C", 0.6667, 1.0, 0.5289], ["C", 0.8333, 0.3333, 0.5289], ["C", 0.0, 0.6667, 0.5289], ["C", 0.0, 0.1667, 0.5289], ["Si", 0.1667, 0.5, 0.4877], ["Si", 0.3333, 0.8333, 0.4877], ["Si", 0.1667, 1.0, 0.4877], ["Si", 0.3333, 0.3333, 0.4877], ["Si", 0.5, 0.6667, 0.4877], ["Si", 0.5, 0.1667, 0.4877], ["Si", 0.6667, 0.5, 0.4877], ["Si", 0.8333, 0.8333, 0.4877], ["Si", 0.6667, 1.0, 0.4877], ["Si", 0.8333, 0.3333, 0.4877], ["Si", 0.0, 0.6667, 0.4877], ["Si", 0.0, 0.1667, 0.4877], ["C", 0.1667, 0.6667, 0.4739], ["C", 0.3333, 0.0, 0.4739], ["C", 0.1667, 0.1667, 0.4739], ["C", 0.3333, 0.5, 0.4739], ["C", 0.5, 0.8333, 0.4739], ["C", 0.5, 0.3333, 0.4739], ["C", 0.6667, 0.6667, 0.4739], ["C", 0.8333, 0.0, 0.4739], ["C", 0.6667, 0.1667, 0.4739], ["C", 0.8333, 0.5, 0.4739], ["C", 0.0, 0.8333, 0.4739], ["C", 0.0, 0.3333, 0.4739], ["Si", 0.1667, 0.6667, 0.4328], ["Si", 0.3333, 0.0, 0.4328], ["Si", 0.1667, 0.1667, 0.4328], ["Si", 0.3333, 0.5, 0.4328], ["Si", 0.5, 0.8333, 0.4328], ["Si", 0.5, 0.3333, 0.4328], ["Si", 0.6667, 0.6667, 0.4328], ["Si", 0.8333, 0.0, 0.4328], ["Si", 0.6667, 0.1667, 0.4328], ["Si", 0.8333, 0.5, 0.4328], ["Si", 0.0, 0.8333, 0.4328], ["Si", 0.0, 0.3333, 0.4328], ["C", 1.0, 0.5, 0.4192], ["C", 0.1667, 0.8333, 0.4192], ["C", 0.0, 0.0, 0.4192], ["C", 0.1667, 0.3333, 0.4192], ["C", 0.3333, 0.6667, 0.4192], ["C", 0.3333, 0.1667, 0.4192], ["C", 0.5, 0.5, 0.4192], ["C", 0.6667, 0.8333, 0.4192], ["C", 0.5, 1.0, 0.4192], ["C", 0.6667, 0.3333, 0.4192], ["C", 0.8333, 0.6667, 0.4192], ["C", 0.8333, 0.1667, 0.4192], ["Si", 1.0, 0.5, 0.3779], ["Si", 0.1667, 0.8333, 0.3779], ["Si", 0.0, 0.0, 0.3779], ["Si", 0.1667, 0.3333, 0.3779], ["Si", 0.3333, 0.6667, 0.3779], ["Si", 0.3333, 0.1667, 0.3779], ["Si", 0.5, 0.5, 0.3779], ["Si", 0.6667, 0.8333, 0.3779], ["Si", 0.5, 1.0, 0.3779], ["Si", 0.6667, 0.3333, 0.3779], ["Si", 0.8333, 0.6667, 0.3779], ["Si", 0.8333, 0.1667, 0.3779], ["C", 0.1667, 0.6667, 0.3641], ["C", 0.3333, 0.0, 0.3641], ["C", 0.1667, 0.1667, 0.3641], ["C", 0.3333, 0.5, 0.3641], ["C", 0.5, 0.8333, 0.3641], ["C", 0.5, 0.3333, 0.3641], ["C", 0.6667, 0.6667, 0.3641], ["C", 0.8333, 0.0, 0.3641], ["C", 0.6667, 0.1667, 0.3641], ["C", 0.8333, 0.5, 0.3641], ["C", 0.0, 0.8333, 0.3641], ["C", 0.0, 0.3333, 0.3641], ["H", 0.1667, 0.6667, 0.3408], ["H", 0.3333, 0.0, 0.3408], ["H", 0.1667, 0.1667, 0.3408], ["H", 0.3333, 0.5, 0.3408], ["H", 0.5, 0.8333, 0.3408], ["H", 0.5, 0.3333, 0.3408], ["H", 0.6667, 0.6667, 0.3408], ["H", 0.8333, 0.0, 0.3408], ["H", 0.6667, 0.1667, 0.3408], ["H", 0.8333, 0.5, 0.3408], ["H", 0.0, 0.8333, 0.3408], ["H", 0.0, 0.3333, 0.3408], ["Si", 0.0019, 0.4988, 0.0012], ["Si", 0.1626, 0.8249, 0.9987], ["Si", 0.0037, 0.9973, 0.9988], ["Si", 0.1665, 0.3359, 0.0002], ["Si", 0.3336, 0.6665, 0.001], ["Si", 0.3365, 0.1701, 0.9991], ["Si", 0.5029, 0.5018, 0.9996], ["Si", 0.6678, 0.837, 0.0012], ["Si", 0.5023, 0.0002, 0.9997], ["Si", 0.67, 0.3304, 0.0004], ["Si", 0.829, 0.6661, 0.9995], ["Si", 0.8348, 0.1669, 0.0003], ["C", 0.1675, 0.6656, 0.0145], ["C", 0.3315, 0.998, 0.0112], ["C", 0.1681, 0.1671, 0.0129], ["C", 0.3355, 0.5007, 0.0134], ["C", 0.4987, 0.8338, 0.014], ["C", 0.503, 0.3342, 0.0133], ["C", 0.6662, 0.6678, 0.0142], ["C", 0.8388, 0.0018, 0.0133], ["C", 0.6675, 0.1645, 0.0145], ["C", 0.8345, 0.5009, 0.0129], ["C", 0.9997, 0.8304, 0.0129], ["C", 0.9996, 0.3326, 0.0143], ["Si", 0.1668, 0.6667, 0.0552], ["Si", 0.3326, 0.9993, 0.054], ["Si", 0.1667, 0.1665, 0.0544], ["Si", 0.334, 0.5002, 0.0547], ["Si", 0.4994, 0.8334, 0.055], ["Si", 0.5004, 0.3335, 0.0546], ["Si", 0.6665, 0.6666, 0.0549], ["Si", 0.835, 0.0006, 0.0546], ["Si", 0.6667, 0.166, 0.0551], ["Si", 0.8334, 0.5003, 0.0546], ["Si", 0.9998, 0.8327, 0.0544], ["Si", 0.9996, 0.3329, 0.0551], ["C", 0.1667, 0.5, 0.0685], ["C", 0.3333, 0.8333, 0.0685], ["C", 0.1667, 1.0, 0.0685], ["C", 0.3333, 0.3333, 0.0685], ["C", 0.5, 0.6667, 0.0685], ["C", 0.5, 0.1667, 0.0685], ["C", 0.6667, 0.5, 0.0685], ["C", 0.8333, 0.8333, 0.0685], ["C", 0.6667, 1.0, 0.0685], ["C", 0.8333, 0.3333, 0.0685], ["C", 0.0, 0.6667, 0.0685], ["C", 0.0, 0.1667, 0.0685], ["Si", 0.1667, 0.5, 0.1098], ["Si", 0.3333, 0.8333, 0.1098], ["Si", 0.1667, 1.0, 0.1098], ["Si", 0.3333, 0.3333, 0.1098], ["Si", 0.5, 0.6667, 0.1098], ["Si", 0.5, 0.1667, 0.1098], ["Si", 0.6667, 0.5, 0.1098], ["Si", 0.8333, 0.8333, 0.1098], ["Si", 0.6667, 1.0, 0.1098], ["Si", 0.8333, 0.3333, 0.1098], ["Si", 0.0, 0.6667, 0.1098], ["Si", 0.0, 0.1667, 0.1098], ["C", 0.1667, 0.6667, 0.1235], ["C", 0.3333, 0.0, 0.1235], ["C", 0.1667, 0.1667, 0.1235], ["C", 0.3333, 0.5, 0.1235], ["C", 0.5, 0.8333, 0.1235], ["C", 0.5, 0.3333, 0.1235], ["C", 0.6667, 0.6667, 0.1235], ["C", 0.8333, 0.0, 0.1235], ["C", 0.6667, 0.1667, 0.1235], ["C", 0.8333, 0.5, 0.1235], ["C", 0.0, 0.8333, 0.1235], ["C", 0.0, 0.3333, 0.1235], ["Si", 0.1667, 0.6667, 0.1647], ["Si", 0.3333, 0.0, 0.1647], ["Si", 0.1667, 0.1667, 0.1647], ["Si", 0.3333, 0.5, 0.1647], ["Si", 0.5, 0.8333, 0.1647], ["Si", 0.5, 0.3333, 0.1647], ["Si", 0.6667, 0.6667, 0.1647], ["Si", 0.8333, 0.0, 0.1647], ["Si", 0.6667, 0.1667, 0.1647], ["Si", 0.8333, 0.5, 0.1647], ["Si", 0.0, 0.8333, 0.1647], ["Si", 0.0, 0.3333, 0.1647], ["C", 1.0, 0.5, 0.1783], ["C", 0.1667, 0.8333, 0.1783], ["C", 0.0, 0.0, 0.1783], ["C", 0.1667, 0.3333, 0.1783], ["C", 0.3333, 0.6667, 0.1783], ["C", 0.3333, 0.1667, 0.1783], ["C", 0.5, 0.5, 0.1783], ["C", 0.6667, 0.8333, 0.1783], ["C", 0.5, 1.0, 0.1783], ["C", 0.6667, 0.3333, 0.1783], ["C", 0.8333, 0.6667, 0.1783], ["C", 0.8333, 0.1667, 0.1783], ["Si", 1.0, 0.5, 0.2196], ["Si", 0.1667, 0.8333, 0.2196], ["Si", 0.0, 0.0, 0.2196], ["Si", 0.1667, 0.3333, 0.2196], ["Si", 0.3333, 0.6667, 0.2196], ["Si", 0.3333, 0.1667, 0.2196], ["Si", 0.5, 0.5, 0.2196], ["Si", 0.6667, 0.8333, 0.2196], ["Si", 0.5, 1.0, 0.2196], ["Si", 0.6667, 0.3333, 0.2196], ["Si", 0.8333, 0.6667, 0.2196], ["Si", 0.8333, 0.1667, 0.2196], ["C", 0.1667, 0.6667, 0.2333], ["C", 0.3333, 0.0, 0.2333], ["C", 0.1667, 0.1667, 0.2333], ["C", 0.3333, 0.5, 0.2333], ["C", 0.5, 0.8333, 0.2333], ["C", 0.5, 0.3333, 0.2333], ["C", 0.6667, 0.6667, 0.2333], ["C", 0.8333, 0.0, 0.2333], ["C", 0.6667, 0.1667, 0.2333], ["C", 0.8333, 0.5, 0.2333], ["C", 0.0, 0.8333, 0.2333], ["C", 0.0, 0.3333, 0.2333], ["H", 0.1667, 0.6667, 0.2566], ["H", 0.3333, 0.0, 0.2566], ["H", 0.1667, 0.1667, 0.2566], ["H", 0.3333, 0.5, 0.2566], ["H", 0.5, 0.8333, 0.2566], ["H", 0.5, 0.3333, 0.2566], ["H", 0.6667, 0.6667, 0.2566], ["H", 0.8333, 0.0, 0.2566], ["H", 0.6667, 0.1667, 0.2566], ["H", 0.8333, 0.5, 0.2566], ["H", 0.0, 0.8333, 0.2566], ["H", 0.0, 0.3333, 0.2566], ["Ta", 0.0911, 0.3116, 0.8255], ["O", 0.0162, 0.9919, 0.6335], ["O", 0.068, 0.1393, 0.8969], ["O", 0.3292, 0.1805, 0.6329], ["O", 0.7677, 0.3945, 0.8713], ["Ta", 0.5, 0.8124, 0.6597], ["O", 0.028, 0.8163, 0.8838], ["O", 0.8153, 0.671, 0.9637], ["O", 0.3423, 0.3556, 0.9063], ["Ta", 0.9874, 0.8044, 0.6579], ["O", 0.6725, 0.3168, 0.965], ["O", 0.3452, 0.7743, 0.7946], ["O", 0.6498, 0.9912, 0.6802], ["O", 0.8462, 0.9714, 0.8566], ["Ta", 0.521, 0.4942, 0.6728], ["O", 0.7898, 0.645, 0.8456], ["O", 0.9441, 0.9015, 0.7393], ["O", 0.3429, 0.984, 0.7405], ["O", 0.2235, 0.1613, 0.7426], ["O", 0.0542, 0.5711, 0.8557], ["O", 0.7867, 0.312, 0.686], ["O", 0.6858, 0.5024, 0.6882], ["O", 0.6446, 0.2992, 0.633], ["Ta", 0.6378, 0.1628, 0.6615], ["O", 0.0857, 0.7098, 0.8014], ["O", 0.1631, 0.3416, 0.965], ["O", 0.4562, 0.6759, 0.912], ["O", 0.0033, 0.5151, 0.6322], ["Ta", 0.2895, 0.2106, 0.8729], ["Lu", 0.3621, 0.603, 0.7724], ["Ta", 0.349, 0.1253, 0.7166], ["Ta", 0.6704, 0.1222, 0.9372], ["O", 0.5176, 0.0104, 0.9637], ["Ta", 0.9396, 0.4231, 0.8864], ["O", 0.0576, 0.1562, 0.8015], ["Ta", 0.8611, 0.0344, 0.8943], ["O", 0.8743, 0.2384, 0.9055], ["O", 0.1488, 0.3259, 0.6342], ["Lu", 0.9757, 0.7868, 0.9338], ["O", 0.0205, 0.5025, 0.9655], ["Lu", 0.9942, 0.3629, 0.6595], ["O", 0.1506, 0.8387, 0.633], ["Lu", 0.1743, 0.1688, 0.6613], ["O", 0.841, 0.8698, 0.9142], ["O", 0.1149, 0.4956, 0.6989], ["Lu", 0.1686, 0.1905, 0.9399], ["O", 0.1791, 0.4915, 0.8064], ["Lu", 0.6377, 0.7038, 0.9362], ["O", 0.5081, 0.4944, 0.6328], ["Ta", 0.0581, 0.0406, 0.7666], ["Ta", 0.3562, 0.5393, 0.8855], ["O", 0.6702, 0.8129, 0.737], ["O", 0.1958, 0.4134, 0.7499], ["O", 0.6713, 0.9828, 0.9116], ["O", 0.2908, 0.8671, 0.8479], ["Lu", 0.8257, 0.9786, 0.709], ["Ta", 0.7455, 0.7328, 0.7621], ["O", 0.5689, 0.6225, 0.7805], ["Ta", 0.0278, 0.3214, 0.7298], ["O", 0.5149, 0.5071, 0.9637], ["O", 0.6717, 0.5387, 0.9079], ["Lu", 0.5317, 0.3412, 0.9366], ["Ta", 0.1649, 0.618, 0.9384], ["O", 0.8893, 0.3825, 0.7388], ["O", 0.4883, 0.1401, 0.6846], ["O", 0.5902, 0.2036, 0.914], ["O", 0.5118, 0.5516, 0.8633], ["O", 0.3442, 0.1893, 0.9631], ["O", 0.1624, 0.4928, 0.906], ["O", 0.3416, 0.8035, 0.6837], ["O", 0.025, 0.6922, 0.685], ["O", 0.3277, 0.6372, 0.8541], ["O", 0.8287, 0.1713, 0.9645], ["O", 0.2438, 0.7906, 0.9117], ["O", 0.2985, 0.7096, 0.7413], ["O", 0.0234, 0.9915, 0.9627], ["O", 0.0806, 0.727, 0.74], ["O", 0.509, 0.6596, 0.6822], ["O", 0.5635, 0.2865, 0.7322], ["O", 0.1695, 0.9647, 0.7828], ["O", 0.2336, 0.3403, 0.8526], ["Ta", 0.7437, 0.4211, 0.7212], ["O", 0.3685, 0.3308, 0.6892], ["O", 0.839, 0.6764, 0.633], ["Ta", 0.1807, 0.6915, 0.7071], ["O", 0.1997, 0.02, 0.6904], ["O", 0.0132, 0.2128, 0.6936], ["O", 0.2908, 0.0824, 0.9038], ["O", 0.8892, 0.87, 0.681], ["Lu", 0.9457, 0.8623, 0.838], ["Ta", 0.207, 0.6804, 0.8302], ["O", 0.6454, 0.8242, 0.6329], ["O", 0.3522, 0.6859, 0.6326], ["O", 0.3174, 0.6634, 0.9646], ["Ta", 0.2239, 0.9027, 0.8832], ["O", 0.5112, 0.9894, 0.6336], ["O", 0.8755, 0.8604, 0.7922], ["O", 0.1809, 0.0419, 0.8506], ["O", 0.4783, 0.295, 0.8596], ["O", 0.769, 0.5788, 0.7446], ["O", 0.9704, 0.5657, 0.9151], ["Ta", 0.6561, 0.4959, 0.8682], ["O", 0.6641, 0.8483, 0.9667], ["Ta", 0.2174, 0.8188, 0.7696], ["O", 0.821, 0.1818, 0.6347], ["O", 0.9376, 0.1379, 0.7481], ["O", 0.1411, 0.7895, 0.9626], ["O", 0.9503, 0.2932, 0.8498]]}, "definitions": "The barrier for holes is the channel's valence edge less the insulator's, and that for electrons is the insulator's conduction edge less the channel's. By our own rule, the glass's valence edge passes over one filled level for every 20 anions, which in oxides usually puts it 0.2 to 0.7 eV under the highest, and with nitrogen can put it further. Its conduction edge passes over up to as many empty levels that are spread over fewer than ten atoms.", "run_times": ["r²SCAN and HSE06 on the channel's crystal (8 atoms): 8 s on 16 vCPUs (Intel Xeon).", "melt, quench and vibrations of the glass with PET-MAD, 6 runs (96 atoms): 981 to 3,598 s each on 4 vCPUs (AMD EPYC, Intel Xeon).", "r²SCAN relaxation of the glass in the DFT code, 6 runs (96 atoms): 207 to 634 s each on 16 vCPUs (AMD EPYC, Intel Xeon).", "levels of the glass in the DFT code, once with HSE06 and twice with dielectric-dependent PBE0, 6 runs (96 atoms): 291 to 834 s each on 16 vCPUs (AMD EPYC, Intel Xeon).", "melt and quench of the insulator on the channel with PET-MAD, 10 runs (276 atoms): 590 to 1,591 s each on 16 vCPUs (AMD EPYC, Intel Xeon).", "r²SCAN relaxation of the stack in the DFT code, 10 runs (372 atoms): 273 to 892 s each on 16 vCPUs (Intel Xeon)."]}